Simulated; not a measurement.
{"material": "amorphous Ti₁O₁.₇₁N₀.₁₉ on InGaP₂", "family": "amorphous insulators on silicon, germanium and other cubic channels", "design": {"channel": "InGaP2", "host": "Ti", "guest": "Ti", "share": 0.5, "nitrogen": 0.1}, "what": "one periodic stack of amorphous Ti₁O₁.₇₁N₀.₁₉ and InGaP₂(001), with two interfaces", "formula": "Ga24In24Ti46N10O89P40", "method": "A stack is periodic, with two abrupt interfaces on InGaP₂(001), and has no native oxide, interlayer, hydrogen or fixed charge. Both of the channel's faces end in Ga and In. The insulator has just enough extra anions to take the electrons of the faces' cut bonds. The channel is an unstrained, ordered cell of eight atoms, and not a random alloy. The insulator was melted and quenched between the faces by the learned potential PET-MAD, with every mass set to 25 u, under restraints that keep the channel whole, its back bonds free of anions, the anions apart and the film unpolarised. Then r²SCAN relaxed it for up to about eight steps at one k-point, with the channel's inner planes held, and lined up the two sides by the potentials at their atoms. The insulator's edges are medians over 6 cells of the glass alone, which PET-MAD quenched and r²SCAN relaxed. They are from PBE0 with 1/ε∞ of exact exchange, in one snapshot of PET-MAD's zero-point and 300 K vibrations. The channel's edges are HSE06's at r²SCAN's lattice, with the valence edge raised as spin–orbit coupling raises r²SCAN's. The code is our DFT code, but for the channel's lattice and spin–orbit shift and the glass's ε∞, which are VASP's.", "check_against_measurements": {"summary": "This method failed its check, against internal photoemission from one group on 12 channels and photoemission from seven groups on silicon. Between channels, a change in the insulator's conduction edge over the channel's valence edge was 0.68 eV off (root mean square), where 0.5 was allowed and predicting no change gives 0.70. A change of insulator was 0.69 eV off for electrons, against 0.64, and 0.87 for holes, against 0.92. Without silica, both were about twice as far off as predicting no change. Against internal photoemission, the conduction edges of insulators other than silica lay 0.5 eV too low on silicon, on average, and 0.5 eV too high on germanium. Barriers for holes were 0.7 eV too high on average, and Al₂O₃'s and HfO₂'s on silicon 0.9 to 2.3 eV too high. Nine of the alloy channels weren't compared, SiGe among them. The channel's gap, which the barrier for electrons subtracts, is unchecked, as are the density, the permittivity and the bonds.", "properties": {}}, "caveats": ["The potential feels no long-range field, and it sets where the ions near the interface end up, and so the interface's dipole. Melting eight pairs again in r²SCAN moved their mean barriers by up to 0.7 eV, and the standard errors leave that out.", "A stack has a gap if r²SCAN gives it over 0.3 eV at its one k-point. The others are averaged in, and the mean is unsound if they are the majority.", "By our own rule, a cell is partly crystallised if its cations' strongest Bragg peak is over half a perfect crystal's. Glassy ones have 0.15 to 0.4 of it, and some lie between.", "The hybrid's gaps of these glasses can miss those of real films by about 2 eV either way. Silica's is 9.9 eV against a measured 8.9 (Afanas'ev and Stesmans, 2000)."], "this_stack": {"electron_barrier_ev": -0.281, "hole_barrier_ev": 2.452, "r2scan_gap_at_one_k_point_ev": 0.891}, "mean_of_all_stacks": {"electron_barrier_ev": 0.315, "hole_barrier_ev": 1.855, "percent_with_a_gap": 100.0}, "partly_crystallised": false, "strongest_bragg_peak_of_the_cations": 0.19, "mean_atom_of_the_channel_faces": {"bonds_to_insulator_anions": 2.25, "bonds_to_insulator_cations": 0.375, "bonds_along_the_face": 0.0, "share_with_under_four_bonds": 0.0}, "largest_force_left_ev_angstrom": 0.05, "quench_ps": 14.1, "structure_from_learned_potential": {"lattice_angstrom": [[11.355, 0.0, 0.0], [0.0, 11.355, 0.0], [0.0, 0.0, 32.097]], "sites_fractional": [["Ga", 0.9831, 0.9799, 0.4309], ["In", 0.261, 0.2749, 0.4495], ["Ga", 0.0075, 0.5341, 0.445], ["In", 0.2402, 0.7374, 0.4383], ["Ga", 0.5281, 0.0186, 0.446], ["In", 0.7434, 0.231, 0.4431], ["Ga", 0.4929, 0.5087, 0.4415], ["In", 0.7476, 0.7491, 0.4497], ["P", 0.106, 0.3733, 0.4016], ["P", 0.3891, 0.1324, 0.4032], ["P", 0.1176, 0.8693, 0.3928], ["P", 0.3871, 0.6271, 0.3933], ["P", 0.6135, 0.3725, 0.4013], ["P", 0.8815, 0.1228, 0.3937], ["P", 0.6126, 0.8693, 0.4017], ["P", 0.8806, 0.6333, 0.3995], ["Ga", 0.0018, 0.2498, 0.354], ["In", 0.2573, 0.008, 0.3554], ["Ga", 0.997, 0.7478, 0.3521], ["In", 0.2445, 0.494, 0.3551], ["Ga", 0.501, 0.2503, 0.3554], ["In", 0.7438, 0.9927, 0.3539], ["Ga", 0.5019, 0.7514, 0.3532], ["In", 0.7483, 0.498, 0.3562], ["P", 0.1144, 0.125, 0.3095], ["P", 0.3856, 0.375, 0.3095], ["P", 0.1144, 0.625, 0.3095], ["P", 0.3856, 0.875, 0.3095], ["P", 0.6144, 0.125, 0.3095], ["P", 0.8856, 0.375, 0.3095], ["P", 0.6144, 0.625, 0.3095], ["P", 0.8856, 0.875, 0.3095], ["Ga", 0.0, 0.0, 0.2653], ["In", 0.25, 0.25, 0.2653], ["Ga", 0.0, 0.5, 0.2653], ["In", 0.25, 0.75, 0.2653], ["Ga", 0.5, 0.0, 0.2653], ["In", 0.75, 0.25, 0.2653], ["Ga", 0.5, 0.5, 0.2653], ["In", 0.75, 0.75, 0.2653], ["P", 0.1144, 0.375, 0.2211], ["P", 0.3856, 0.125, 0.2211], ["P", 0.1144, 0.875, 0.2211], ["P", 0.3856, 0.625, 0.2211], ["P", 0.6144, 0.375, 0.2211], ["P", 0.8856, 0.125, 0.2211], ["P", 0.6144, 0.875, 0.2211], ["P", 0.8856, 0.625, 0.2211], ["Ga", 0.0, 0.25, 0.1769], ["In", 0.25, 0.0, 0.1769], ["Ga", 0.0, 0.75, 0.1769], ["In", 0.25, 0.5, 0.1769], ["Ga", 0.5, 0.25, 0.1769], ["In", 0.75, 0.0, 0.1769], ["Ga", 0.5, 0.75, 0.1769], ["In", 0.75, 0.5, 0.1769], ["P", 0.1144, 0.125, 0.1327], ["P", 0.3856, 0.375, 0.1327], ["P", 0.1144, 0.625, 0.1327], ["P", 0.3856, 0.875, 0.1327], ["P", 0.6144, 0.125, 0.1327], ["P", 0.8856, 0.375, 0.1327], ["P", 0.6144, 0.625, 0.1327], ["P", 0.8856, 0.875, 0.1327], ["Ga", 0.0055, 0.9999, 0.0894], ["In", 0.2495, 0.2508, 0.0896], ["Ga", 0.0016, 0.5006, 0.0899], ["In", 0.2529, 0.7486, 0.0829], ["Ga", 0.4989, 0.9959, 0.0889], ["In", 0.7539, 0.2484, 0.0874], ["Ga", 0.498, 0.4997, 0.0875], ["In", 0.75, 0.7482, 0.0868], ["P", 0.104, 0.3678, 0.047], ["P", 0.3815, 0.1225, 0.0446], ["P", 0.125, 0.8994, 0.0395], ["P", 0.3839, 0.6062, 0.0363], ["P", 0.6227, 0.3849, 0.0443], ["P", 0.8886, 0.1151, 0.0461], ["P", 0.6005, 0.8664, 0.0444], ["P", 0.8996, 0.6274, 0.045], ["Ga", 0.9798, 0.2537, 0.0002], ["In", 0.2145, 0.0724, 0.9909], ["Ga", 0.9863, 0.7866, 0.0025], ["In", 0.2492, 0.4555, 0.996], ["Ga", 0.5317, 0.2232, 0.011], ["In", 0.7574, 0.9763, 0.0056], ["Ga", 0.5148, 0.7278, 0.9934], ["In", 0.7567, 0.5185, 0.9977], ["O", 0.8646, 0.1388, 0.8223], ["O", 0.2168, 0.4155, 0.8703], ["N", 0.1489, 0.5977, 0.4647], ["O", 0.3505, 0.5319, 0.8254], ["O", 0.6127, 0.5848, 0.4711], ["O", 0.6814, 0.3602, 0.908], ["O", 0.6702, 0.1411, 0.9937], ["O", 0.483, 0.8554, 0.8617], ["O", 0.6929, 0.9541, 0.6633], ["O", 0.5984, 0.6412, 0.6529], ["O", 0.8369, 0.327, 0.9771], ["Ti", 0.239, 0.5086, 0.4993], ["Ti", 0.5282, 0.9355, 0.6662], ["O", 0.9975, 0.3702, 0.7194], ["O", 0.7368, 0.7159, 0.5163], ["Ti", 0.6547, 0.861, 0.8702], ["O", 0.9621, 0.9017, 0.6494], ["Ti", 0.6193, 0.3704, 0.8589], ["O", 0.9733, 0.3267, 0.7991], ["Ti", 0.9715, 0.355, 0.5128], ["N", 0.1034, 0.4529, 0.9518], ["O", 0.5778, 0.8079, 0.7152], ["O", 0.3952, 0.3533, 0.5824], ["O", 0.2001, 0.0373, 0.7303], ["O", 0.3439, 0.2028, 0.7336], ["Ti", 0.0186, 0.1823, 0.8422], ["O", 0.1026, 0.7311, 0.9616], ["Ti", 0.4736, 0.684, 0.6136], ["Ti", 0.1103, 0.3692, 0.6732], ["O", 0.0586, 0.0247, 0.481], ["O", 0.3572, 0.5843, 0.6252], ["O", 0.836, 0.9809, 0.5458], ["Ti", 0.2684, 0.098, 0.7794], ["Ti", 0.719, 0.2424, 0.9494], ["O", 0.2808, 0.8725, 0.8922], ["O", 0.7033, 0.6956, 0.8781], ["O", 0.8856, 0.6109, 0.9422], ["O", 0.9654, 0.3691, 0.6445], ["O", 0.5935, 0.5229, 0.8332], ["O", 0.4273, 0.8092, 0.649], ["Ti", 0.103, 0.3982, 0.7669], ["Ti", 0.1994, 0.5728, 0.8508], ["N", 0.8507, 0.8408, 0.9756], ["O", 0.2441, 0.876, 0.4877], ["O", 0.2014, 0.4412, 0.7191], ["O", 0.4609, 0.3304, 0.8713], ["O", 0.8619, 0.591, 0.8179], ["O", 0.4563, 0.4503, 0.7565], ["O", 0.216, 0.722, 0.8288], ["O", 0.5681, 0.592, 0.5759], ["Ti", 0.3818, 0.8198, 0.5143], ["O", 0.7785, 0.7765, 0.6088], ["Ti", 0.9131, 0.6135, 0.5446], ["Ti", 0.7606, 0.8378, 0.5566], ["O", 0.5538, 0.1631, 0.5555], ["N", 0.3981, 0.8001, 0.9571], ["N", 0.9265, 0.5119, 0.4984], ["Ti", 0.7731, 0.7343, 0.9395], ["O", 0.9388, 0.7808, 0.5398], ["O", 0.7549, 0.4993, 0.6778], ["Ti", 0.1768, 0.6258, 0.5972], ["O", 0.636, 0.2357, 0.8208], ["Ti", 0.3311, 0.8295, 0.8336], ["Ti", 0.0769, 0.9716, 0.6168], ["Ti", 0.5033, 0.0138, 0.5578], ["O", 0.9134, 0.2945, 0.5624], ["O", 0.2436, 0.3415, 0.7871], ["Ti", 0.4026, 0.2057, 0.9216], ["Ti", 0.8353, 0.0353, 0.8763], ["Ti", 0.8143, 0.8519, 0.657], ["N", 0.0958, 0.1946, 0.9625], ["O", 0.4375, 0.7363, 0.7918], ["O", 0.5353, 0.9822, 0.7855], ["O", 0.419, 0.7746, 0.5702], ["O", 0.8947, 0.2734, 0.4761], ["Ti", 0.0475, 0.5903, 0.932], ["Ti", 0.3373, 0.4231, 0.6283], ["Ti", 0.6728, 0.6551, 0.7061], ["Ti", 0.3467, 0.3604, 0.7295], ["O", 0.0146, 0.3136, 0.8774], ["O", 0.816, 0.883, 0.8902], ["Ti", 0.2525, 0.7655, 0.9338], ["O", 0.7883, 0.131, 0.9191], ["O", 0.3661, 0.4296, 0.4696], ["Ti", 0.9594, 0.9278, 0.5181], ["Ti", 0.7173, 0.6429, 0.8238], ["O", 0.086, 0.9806, 0.5568], ["Ti", 0.8378, 0.3606, 0.692], ["O", 0.3615, 0.0591, 0.9468], ["O", 0.6068, 0.4018, 0.5236], ["O", 0.6352, 0.6269, 0.7624], ["O", 0.2613, 0.2105, 0.8832], ["Ti", 0.4437, 0.9253, 0.9177], ["O", 0.2498, 0.5799, 0.5507], ["Ti", 0.3165, 0.314, 0.843], ["Ti", 0.5468, 0.319, 0.5664], ["O", 0.0268, 0.5899, 0.5828], ["Ti", 0.3127, 0.8875, 0.6093], ["O", 0.5319, 0.2536, 0.9527], ["O", 0.6389, 0.1089, 0.4689], ["O", 0.8018, 0.7383, 0.6994], ["O", 0.199, 0.2428, 0.6686], ["Ti", 0.5361, 0.0974, 0.8289], ["O", 0.6302, 0.3775, 0.611], ["O", 0.6842, 0.803, 0.8097], ["O", 0.1784, 0.4652, 0.6321], ["O", 0.4823, 0.9378, 0.4959], ["N", 0.6549, 0.6612, 0.9709], ["O", 0.7789, 0.3107, 0.7442], ["O", 0.2947, 0.9527, 0.8036], ["O", 0.2642, 0.1496, 0.4967], ["Ti", 0.474, 0.566, 0.794], ["Ti", 0.5619, 0.8309, 0.7714], ["Ti", 0.9082, 0.2411, 0.615], ["O", 0.394, 0.1731, 0.812], ["O", 0.4823, 0.0873, 0.883], ["O", 0.0326, 0.5611, 0.8746], ["O", 0.1399, 0.375, 0.5035], ["N", 0.7829, 0.5393, 0.5715], ["O", 0.4817, 0.0005, 0.6143], ["O", 0.9974, 0.0614, 0.8769], ["O", 0.7934, 0.2438, 0.6584], ["O", 0.6811, 0.0153, 0.8497], ["Ti", 0.795, 0.2709, 0.7979], ["O", 0.4052, 0.3797, 0.6758], ["Ti", 0.6898, 0.5233, 0.6182], ["O", 0.3299, 0.9734, 0.5548], ["Ti", 0.9509, 0.4606, 0.8382], ["O", 0.2335, 0.6277, 0.9058], ["Ti", 0.1455, 0.308, 0.9227], ["O", 0.0034, 0.1202, 0.6207], ["O", 0.14, 0.1443, 0.8072], ["Ti", 0.2014, 0.0185, 0.5136], ["O", 0.3808, 0.6873, 0.487], ["O", 0.604, 0.894, 0.9254], ["O", 0.7907, 0.3896, 0.8367], ["O", 0.306, 0.3153, 0.9519], ["Ti", 0.278, 0.094, 0.6872], ["O", 0.8862, 0.8841, 0.4648], ["N", 0.2234, 0.0054, 0.6399], ["O", 0.6215, 0.9059, 0.5602], ["N", 0.1856, 0.789, 0.6055], ["O", 0.4326, 0.0278, 0.694], ["Ti", 0.6553, 0.5582, 0.5279], ["O", 0.0845, 0.519, 0.8022]]}, "structure_after_r2scan": {"lattice_angstrom": [[11.355, 0.0, 0.0], [0.0, 11.355, 0.0], [0.0, 0.0, 32.097]], "sites_fractional": [["Ga", 0.9783, 0.9804, 0.4315], ["In", 0.2621, 0.2772, 0.4513], ["Ga", 0.0108, 0.529, 0.4448], ["In", 0.2351, 0.7393, 0.4357], ["Ga", 0.5267, 0.0147, 0.4436], ["In", 0.7403, 0.2269, 0.4449], ["Ga", 0.4943, 0.5088, 0.4423], ["In", 0.7483, 0.7452, 0.4506], ["P", 0.1069, 0.3709, 0.4018], ["P", 0.3879, 0.1338, 0.4034], ["P", 0.1123, 0.8724, 0.3922], ["P", 0.3888, 0.6301, 0.3945], ["P", 0.6131, 0.3712, 0.4024], ["P", 0.8799, 0.1253, 0.3945], ["P", 0.615, 0.866, 0.4014], ["P", 0.8817, 0.6319, 0.4003], ["Ga", 0.0015, 0.2504, 0.3539], ["In", 0.2571, 0.0088, 0.3553], ["Ga", 0.9955, 0.7467, 0.3519], ["In", 0.2455, 0.4945, 0.3558], ["Ga", 0.5006, 0.2501, 0.3555], ["In", 0.7447, 0.9932, 0.354], ["Ga", 0.5026, 0.7517, 0.3528], ["In", 0.748, 0.497, 0.3566], ["P", 0.1144, 0.125, 0.3095], ["P", 0.3856, 0.375, 0.3095], ["P", 0.1144, 0.625, 0.3095], ["P", 0.3856, 0.875, 0.3095], ["P", 0.6144, 0.125, 0.3095], ["P", 0.8856, 0.375, 0.3095], ["P", 0.6144, 0.625, 0.3095], ["P", 0.8856, 0.875, 0.3095], ["Ga", 0.0, 0.0, 0.2653], ["In", 0.25, 0.25, 0.2653], ["Ga", 0.0, 0.5, 0.2653], ["In", 0.25, 0.75, 0.2653], ["Ga", 0.5, 0.0, 0.2653], ["In", 0.75, 0.25, 0.2653], ["Ga", 0.5, 0.5, 0.2653], ["In", 0.75, 0.75, 0.2653], ["P", 0.1144, 0.375, 0.2211], ["P", 0.3856, 0.125, 0.2211], ["P", 0.1144, 0.875, 0.2211], ["P", 0.3856, 0.625, 0.2211], ["P", 0.6144, 0.375, 0.2211], ["P", 0.8856, 0.125, 0.2211], ["P", 0.6144, 0.875, 0.2211], ["P", 0.8856, 0.625, 0.2211], ["Ga", 0.0, 0.25, 0.1769], ["In", 0.25, 0.0, 0.1769], ["Ga", 0.0, 0.75, 0.1769], ["In", 0.25, 0.5, 0.1769], ["Ga", 0.5, 0.25, 0.1769], ["In", 0.75, 0.0, 0.1769], ["Ga", 0.5, 0.75, 0.1769], ["In", 0.75, 0.5, 0.1769], ["P", 0.1144, 0.125, 0.1327], ["P", 0.3856, 0.375, 0.1327], ["P", 0.1144, 0.625, 0.1327], ["P", 0.3856, 0.875, 0.1327], ["P", 0.6144, 0.125, 0.1327], ["P", 0.8856, 0.375, 0.1327], ["P", 0.6144, 0.625, 0.1327], ["P", 0.8856, 0.875, 0.1327], ["Ga", 0.0041, 0.0011, 0.0894], ["In", 0.2485, 0.2523, 0.0897], ["Ga", 0.9991, 0.5028, 0.0901], ["In", 0.2518, 0.7496, 0.0833], ["Ga", 0.4975, 0.9975, 0.0887], ["In", 0.7522, 0.2501, 0.088], ["Ga", 0.4966, 0.5006, 0.0872], ["In", 0.747, 0.7506, 0.0868], ["P", 0.1003, 0.3694, 0.0471], ["P", 0.3845, 0.1272, 0.044], ["P", 0.1233, 0.8995, 0.0394], ["P", 0.3801, 0.6081, 0.0356], ["P", 0.6237, 0.3878, 0.0438], ["P", 0.8848, 0.1153, 0.0461], ["P", 0.597, 0.868, 0.0431], ["P", 0.8957, 0.6287, 0.0444], ["Ga", 0.9772, 0.2535, 0.0011], ["In", 0.2152, 0.0747, 0.9935], ["Ga", 0.9813, 0.7866, 0.003], ["In", 0.2413, 0.4594, 0.9959], ["Ga", 0.536, 0.2273, 0.0094], ["In", 0.7548, 0.9778, 0.0043], ["Ga", 0.5095, 0.7308, 0.9923], ["In", 0.751, 0.5248, 0.9963], ["O", 0.8455, 0.1698, 0.8238], ["O", 0.2042, 0.4301, 0.8678], ["N", 0.151, 0.598, 0.4634], ["O", 0.339, 0.5579, 0.8256], ["O", 0.6121, 0.59, 0.4725], ["O", 0.6862, 0.3751, 0.9067], ["O", 0.6705, 0.1431, 0.9891], ["O", 0.4661, 0.8719, 0.8623], ["O", 0.699, 0.9546, 0.6586], ["O", 0.5952, 0.6295, 0.6571], ["O", 0.8376, 0.329, 0.9762], ["Ti", 0.2433, 0.5173, 0.499], ["Ti", 0.5351, 0.9504, 0.6601], ["O", 0.0048, 0.3457, 0.7207], ["O", 0.747, 0.7057, 0.5186], ["Ti", 0.6442, 0.8773, 0.8718], ["O", 0.9684, 0.8899, 0.6491], ["Ti", 0.6133, 0.4009, 0.8602], ["O", 0.9557, 0.3546, 0.8017], ["Ti", 0.9803, 0.3529, 0.5125], ["N", 0.0989, 0.4553, 0.9494], ["O", 0.5699, 0.8364, 0.7161], ["O", 0.3858, 0.3565, 0.5852], ["O", 0.2156, 0.0489, 0.7272], ["O", 0.3443, 0.2198, 0.7329], ["Ti", 0.0084, 0.1896, 0.8371], ["O", 0.0944, 0.7291, 0.9617], ["Ti", 0.4719, 0.6772, 0.6155], ["Ti", 0.1117, 0.3662, 0.6731], ["O", 0.0613, 0.0232, 0.4807], ["O", 0.3514, 0.5837, 0.6256], ["O", 0.8426, 0.9817, 0.5496], ["Ti", 0.2629, 0.1227, 0.776], ["Ti", 0.7217, 0.2503, 0.9474], ["O", 0.2637, 0.8854, 0.894], ["O", 0.7031, 0.7096, 0.8761], ["O", 0.8808, 0.6138, 0.9409], ["O", 0.972, 0.3474, 0.6445], ["O", 0.5734, 0.5547, 0.8349], ["O", 0.437, 0.8152, 0.6489], ["Ti", 0.1036, 0.3784, 0.7694], ["Ti", 0.1866, 0.5853, 0.8455], ["N", 0.8502, 0.8441, 0.9737], ["O", 0.2418, 0.8647, 0.4884], ["O", 0.1973, 0.4357, 0.7207], ["O", 0.4578, 0.3579, 0.8729], ["O", 0.8589, 0.646, 0.8052], ["O", 0.454, 0.4799, 0.757], ["O", 0.2018, 0.7425, 0.8287], ["O", 0.5644, 0.587, 0.5784], ["Ti", 0.3782, 0.808, 0.5149], ["O", 0.7758, 0.7716, 0.6072], ["Ti", 0.9055, 0.6126, 0.5451], ["Ti", 0.7642, 0.8381, 0.5557], ["O", 0.5409, 0.165, 0.5513], ["N", 0.3872, 0.8, 0.9555], ["N", 0.938, 0.5137, 0.5009], ["Ti", 0.7723, 0.737, 0.9383], ["O", 0.9412, 0.7814, 0.5393], ["O", 0.7748, 0.4703, 0.6686], ["Ti", 0.1649, 0.6297, 0.5997], ["O", 0.6299, 0.2673, 0.8235], ["Ti", 0.3112, 0.855, 0.8344], ["Ti", 0.0892, 0.9542, 0.6164], ["Ti", 0.5044, 0.012, 0.5494], ["O", 0.9309, 0.2862, 0.5621], ["O", 0.2603, 0.3683, 0.7882], ["Ti", 0.4009, 0.2173, 0.9231], ["Ti", 0.828, 0.047, 0.8723], ["Ti", 0.8182, 0.8481, 0.6547], ["N", 0.0961, 0.1948, 0.9641], ["O", 0.4176, 0.766, 0.7905], ["O", 0.5171, 0.0075, 0.7863], ["O", 0.4177, 0.7688, 0.5715], ["O", 0.8942, 0.2795, 0.4762], ["Ti", 0.0431, 0.5909, 0.9292], ["Ti", 0.3276, 0.4174, 0.6324], ["Ti", 0.6458, 0.6921, 0.7079], ["Ti", 0.3498, 0.3793, 0.7315], ["O", 0.0267, 0.2808, 0.8807], ["O", 0.802, 0.8983, 0.8909], ["Ti", 0.2383, 0.771, 0.9331], ["O", 0.7979, 0.1444, 0.9157], ["O", 0.3677, 0.4305, 0.4698], ["Ti", 0.9625, 0.9283, 0.519], ["Ti", 0.7067, 0.6618, 0.8216], ["O", 0.0917, 0.9781, 0.5566], ["Ti", 0.8429, 0.3395, 0.6892], ["O", 0.359, 0.0675, 0.9467], ["O", 0.5942, 0.4019, 0.5231], ["O", 0.6199, 0.6506, 0.7633], ["O", 0.2647, 0.2247, 0.8835], ["Ti", 0.429, 0.9308, 0.9188], ["O", 0.228, 0.5806, 0.553], ["Ti", 0.3155, 0.3358, 0.8448], ["Ti", 0.5346, 0.3187, 0.5659], ["O", 0.0131, 0.6035, 0.5883], ["Ti", 0.3238, 0.8899, 0.6086], ["O", 0.5344, 0.2656, 0.9514], ["O", 0.6352, 0.1018, 0.4701], ["O", 0.79, 0.7424, 0.6981], ["O", 0.2274, 0.2638, 0.659], ["Ti", 0.53, 0.126, 0.8299], ["O", 0.6255, 0.3643, 0.6094], ["O", 0.6621, 0.8208, 0.8111], ["O", 0.1687, 0.4807, 0.6377], ["O", 0.476, 0.9274, 0.4928], ["N", 0.6492, 0.6664, 0.9682], ["O", 0.7744, 0.3112, 0.7437], ["O", 0.2683, 0.9842, 0.8072], ["O", 0.2707, 0.144, 0.4968], ["Ti", 0.4624, 0.5954, 0.7943], ["Ti", 0.5434, 0.8589, 0.7734], ["Ti", 0.9148, 0.2217, 0.6131], ["O", 0.3869, 0.1931, 0.8121], ["O", 0.4795, 0.1092, 0.8821], ["O", 0.0119, 0.5709, 0.8698], ["O", 0.1474, 0.3759, 0.5018], ["N", 0.7767, 0.5263, 0.5703], ["O", 0.489, 0.9987, 0.6085], ["O", 0.9891, 0.0478, 0.861], ["O", 0.7986, 0.2219, 0.6562], ["O", 0.6719, 0.0282, 0.8484], ["Ti", 0.787, 0.3044, 0.7982], ["O", 0.4132, 0.3998, 0.6781], ["Ti", 0.6906, 0.5085, 0.6189], ["O", 0.3344, 0.9673, 0.5531], ["Ti", 0.9356, 0.5171, 0.8245], ["O", 0.2104, 0.6388, 0.9025], ["Ti", 0.143, 0.3032, 0.9233], ["O", 0.0118, 0.1065, 0.621], ["O", 0.1224, 0.199, 0.792], ["Ti", 0.2037, 0.0141, 0.5124], ["O", 0.372, 0.6685, 0.4925], ["O", 0.59, 0.9067, 0.9257], ["O", 0.7721, 0.448, 0.8295], ["O", 0.3042, 0.3196, 0.9536], ["Ti", 0.2922, 0.1068, 0.6825], ["O", 0.8818, 0.8878, 0.4668], ["N", 0.2351, 0.0102, 0.6384], ["O", 0.6237, 0.9051, 0.5534], ["N", 0.1873, 0.8, 0.6069], ["O", 0.4461, 0.0544, 0.6878], ["Ti", 0.6488, 0.5549, 0.5294], ["O", 0.0848, 0.5277, 0.796]]}, "definitions": "The barrier for holes is the channel's valence edge less the insulator's, and that for electrons is the insulator's conduction edge less the channel's. By our own rule, the glass's valence edge passes over one filled level for every 20 anions, which in oxides usually puts it 0.2 to 0.7 eV under the highest, and with nitrogen can put it further. Its conduction edge passes over up to as many empty levels that are spread over fewer than ten atoms.", "run_times": ["r²SCAN and HSE06 on the channel's crystal in our DFT code (8 atoms): 85 s on 16 vCPUs (Intel Xeon).", "melt, quench and vibrations of the glass with PET-MAD, 6 runs (105 atoms): 2,280 to 2,873 s each on 4 vCPUs (AMD EPYC).", "r²SCAN relaxation of the glass in our DFT code, 6 runs (105 atoms): 161 to 489 s each on 16 vCPUs (AMD EPYC).", "levels of the glass in our DFT code, once with HSE06 and twice with dielectric-dependent PBE0, 6 runs (105 atoms): 326 to 529 s each on 16 vCPUs (AMD EPYC, Intel Xeon).", "melt and quench of the insulator on the channel with PET-MAD, 10 runs (233 atoms): 961 to 1,650 s each on 16 vCPUs (AMD EPYC).", "r²SCAN relaxation of the stack in our DFT code, 10 runs (233 atoms): 138 to 471 s each on 16 vCPUs (AMD EPYC, Intel Xeon)."]}